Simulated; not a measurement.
{"formula": "Rb2Gd2Te3S", "space_group": "P3m1", "property": "Mössbauer parameters", "of": {"nucleus": "155Gd"}, "method": {"name": "r²SCAN+rVV10", "program": "dft", "known_error": "In our tests its isomer shifts missed 17 measured ones by 0.02 mm/s on average, of a range of 0.7."}, "notes": ["The parameters are for atoms at rest. Velocities are for the γ ray of 86.5 keV. The coupling is eQVzz, for the ground level's tabulated quadrupole moment Q of +1270 mb (Stone, IAEA, INDC(NDS)-0833, 2021). A site's number counts its element's sites in the structure's order.", "The isomer shift is against a source in SmPd₃, from the density at the nucleus by a straight line that is fitted to the measured shifts of 17 sites. Thirteen of those sites are in closely related silicides, and none is in an oxide. In our tests on three metals, Vzz was 0.4 to 1.6 times the measured one.", "Spin–orbit coupling is left out, which can move the gradients at and beside Gd and Te. In our tests it moved some heavy elements' by next to nothing, and Bi's in Bi₂Se₃ by over half.", "The gradients are those of the magnetic state, whose order, uneven filling of the orbitals or slight distortion can give a site a gradient or an asymmetry that the structure's symmetry forbids.", "The remaining notes are on the crystal's structure and ground state.", "The gap in r²SCAN+rVV10 is typically 20 to 30% too narrow, by our tests.", "With spin–orbit coupling a gap in r²SCAN+rVV10 is usually too narrow, so it needn't be nearer the real one than the gap without.", "r²SCAN+rVV10 can choose the wrong magnetic order, or give one to a crystal that really has none."], "caution": "The crystal's structure or ground state is in some doubt; see the notes after the results.", "values": {"sites": {"Gd1": {"isomer_shift_mm_per_s": 0.55, "quadrupole_coupling_mm_per_s": 2.63, "Vzz_1e21_V_per_m2": 5.96, "asymmetry": 0.01, "Vzz_axis": "along c"}, "Gd2": {"isomer_shift_mm_per_s": 0.53, "quadrupole_coupling_mm_per_s": -0.47, "Vzz_1e21_V_per_m2": -1.07, "asymmetry": 0.05, "Vzz_axis": "along c"}}, "mean_isomer_shift_mm_per_s": 0.54}, "structure": {"cell": {"a": 4.394, "c": 16.581}, "sites": [["Rb", "1a", 0, 0, 0], ["Rb", "1b", "1/3", "2/3", 0.4789], ["Gd", "1c", "2/3", "1/3", 0.2176], ["Gd", "1c", "2/3", "1/3", 0.7397], ["Te", "1a", 0, 0, 0.3262], ["Te", "1a", 0, 0, 0.6329], ["Te", "1b", "1/3", "2/3", 0.8469], ["S", "1b", "1/3", "2/3", 0.1374]], "relaxed_in": "r²SCAN+rVV10", "starting_structure": "a calculated one from the Open Quantum Materials Database"}, "ground_state": {"method": "r²SCAN+rVV10", "program": "dft", "energy_above_hull_meV_per_atom": 30, "magnetic_order": "antiferromagnetic", "kind_of_order_is_decided_in_this_method": false}, "notes_on_the_results": {"notes": ["No hyperfine field is given, since in our tests at Eu and Gd its contact part was 3 to 8 times the whole measured field.", "The remaining notes are on the crystal's structure and ground state.", "The magnetic order is undecided, since the lowest states are too close to rank with confidence.", "The gap depends on the order: in r²SCAN+rVV10 and on the same k-points, another state, with a net moment of 7.0 μB per formula unit, has a gap that is 0.28 eV narrower."]}, "run_times": {"this_property": ["r²SCAN+rVV10 single point with electric field gradients (16 atoms, 144 k-points, spin-polarised): 4.2 min on 16 vCPUs (Intel Xeon)."]}}